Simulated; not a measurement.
{"formula": "Mg5Pt3", "space_group": "C2/m", "property": "electric field gradients and quadrupole couplings", "method": {"name": "r²SCAN", "program": "dft", "known_error": "These runs use's own PAW data, which differ from the ground state's."}, "notes": ["The gradients are for atoms at rest. Vzz is the tensor's principal value of largest size. A coupling is the size of eQVzz/h, for the isotope's tabulated quadrupole moment Q (Stone, IAEA, INDC(NDS)-0833, 2021). A site's number counts its element's sites in the structure's order.", "Spin–orbit coupling is left out, which can move the gradients at and beside Pt. In our tests it moved some heavy elements' by next to nothing, and Bi's in Bi₂Se₃ by over half."], "caution": "Some of these results are doubtful; see the notes after them.", "values": {"sites": {"Mg1": {"Vzz_1e21_V_per_m2": 0.84, "asymmetry": 0.07, "isotope": "25Mg", "quadrupole_coupling_size_MHz": 4.06, "highest_NQR_line_MHz": 1.22}, "Mg2": {"Vzz_1e21_V_per_m2": 0.84, "asymmetry": 0.41, "isotope": "25Mg", "quadrupole_coupling_size_MHz": 4.05, "highest_NQR_line_MHz": 1.18}, "Mg3": {"Vzz_1e21_V_per_m2": 1.47, "asymmetry": 0.54, "isotope": "25Mg", "quadrupole_coupling_size_MHz": 7.09, "highest_NQR_line_MHz": 2.02}, "Pt1": {"Vzz_1e21_V_per_m2": -54.0, "asymmetry": 0.02, "Vzz_axis": "along a (towards a neighbouring Pt)"}, "Pt2": {"Vzz_1e21_V_per_m2": 5.84, "asymmetry": 0.43, "Vzz_axis": "at 90° to its shortest bond (to Mg)"}, "Pt3": {"Vzz_1e21_V_per_m2": -15.7, "asymmetry": 0.22, "Vzz_axis": "towards a neighbouring Mg"}}}, "structure": {"cell": {"a": 5.427, "b": 14.43, "c": 7.479, "beta": 106.5}, "sites": [["Mg", "4i", 0.2456, 0, 0.4863], ["Mg", "8j", 0.1282, 0.3198, 0.7053], ["Mg", "8j", 0.1853, 0.1042, 0.8606], ["Pt", "4g", 0, 0.25, 0], ["Pt", "4h", 0, 0.1608, 0.5], ["Pt", "4i", 0.4015, 0, 0.1717]], "relaxed_in": "r²SCAN", "starting_structure": "a calculated one from the Alexandria database"}, "ground_state": {"method": "r²SCAN", "program": "dft", "energy_above_hull_meV_per_atom": 42, "magnetic_order": "none"}, "notes_on_the_results": {"notes": ["By Löwdin's projections in the DFT code, Pt1's d orbitals hold 9.48 electrons, and dxy + dx²−y² − (dxz + dyz)/2 − dz² is +0.12, with z along the axis of Vzz; Pt2's d orbitals hold 9.55 electrons, and dxy + dx²−y² − (dxz + dyz)/2 − dz² is −0.01, with z along the axis of Vzz; Pt3's d orbitals hold 9.54 electrons, and dxy + dx²−y² − (dxz + dyz)/2 − dz² is +0.04, with z along the axis of Vzz. These counts move charge from anions to cations, so they compare only between sites with like neighbours, and to about 0.03 electron. A positive imbalance makes Vzz more positive, but uneven p orbitals, which aren't counted, often outweigh it.", "The gradient at Pt1, Pt2 and Pt3 is what is left of large parts that cancel.", "At Mg1, Mg2 and Mg3, a coarser mesh of k-points may change the gradient by up to a quarter, or by 0.04 × 10²¹ V/m² where it is small.", "We haven't compared a gradient at Pt1, Pt2 and Pt3 with measurement, so the known error doesn't cover it."]}, "run_times": {"this_property": ["r²SCAN single point with electric field gradients (16 atoms, 756 k-points): 70 s on 16 vCPUs (Intel Xeon).", "r²SCAN single point with electric field gradients on a coarser k-mesh as a check (16 atoms, 375 k-points): 2.9 min on 4 vCPUs (Intel Xeon).", "r²SCAN single point (16 atoms, 375 k-points): 32 s on 16 vCPUs (AMD EPYC).", "Together these used 39 vCPU-minutes."]}}